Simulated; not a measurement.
{"formula": "Tl3TaS4", "space_group": "I-43m", "property": "relaxed structure and ground state", "method": {"name": "r²SCAN+D3", "program": "dft", "in_general": "The crystal is relaxed with density functional theory in a plane-wave PAW code, using r²SCAN+D3, with spin. That is r²SCAN, a meta-GGA functional, with the D3(BJ) correction for dispersion forces. DFT starts from a learned potential's guess (PET-MAD or PET-OMat) where that lies near the starting structure, and from the starting structure too where the guess goes far. A few collinear magnetic orders are tried wherever a moment survives, and the relaxation keeps the starting symmetry unless such an order lowers it. All this is at 0 K, for perfectly ordered crystals, without zero-point energy, spin–orbit coupling or a Hubbard U. D3 adds an attraction between pairs of atoms, whose strength goes by their elements and their numbers of neighbours. It is used with Becke–Johnson damping and without its three-body term. D4 has one, but its pair terms differ too, since they depend on charges and have other fitted numbers. In the binding between layers, chains or molecules, that difference outweighed the triples in about half of 38 crystals that we compared. For some elements the pairs' strength can change abruptly with the number of neighbours, which put steps of up to 75 meV per atom in the energies of their measured crystals as we scaled the cells. Such steps turned up with Cr, Mn, Fe, Co, Ni, Ge, Mo, Tc, Ru, Pd, In, Sn, W, Re, Tl and Pb, though seldom with some of them.", "caveats": ["Spin–orbit coupling, which is left out, may narrow this gap. In our tests on 202 insulators with thallium, pooled over methods from PBE and r²SCAN to hybrids and G₀W₀, it took 0.15 eV off the gap in the median, and up to 1.0."]}, "notes": ["The dispersion term of r²SCAN+D3 can change abruptly with an atom's number of neighbours. As we scaled measured crystals' cells, this put steps of up to 6 meV per atom in the energies of some with Tl. We didn't check this crystal or its elements' references for such a step. One could make its cell and energy wrong."], "structure": {"cell": {"a": 7.672}, "sites": [["Tl", "6b", 0, 0.5, 0.5], ["Ta", "2a", 0, 0, 0], ["S", "8c", 0.1713, 0.1713, 0.1713]], "relaxed_in": "r²SCAN+D3", "starting_structure": "a measured one from the Crystallography Open Database", "before_relaxation": {"space_group": "I-43m", "cell": {"a": 7.67}, "sites": [["Tl", "6b", 0, 0.5, 0.5], ["Ta", "2a", 0, 0, 0], ["S", "8c", 0.18, 0.18, 0.18]]}}, "values": {"volume_Å3_per_atom": 28.22, "density_g_per_cm3": 6.78, "formation_energy_eV_per_atom": -0.799, "band_gap_eV": 2.86, "least_direct_gap_eV": 2.88, "magnetic_order": "none"}, "measured": ["Measured at an unlisted temperature: a = 7.670 Å (Crevecoeur, Acta Crystallographica 17, 757, 1964; COD 2310548). The relaxed volume is 0.1% larger. In the measured cell, the relaxed fractional coordinates put every atom within 0.12 Å of its measured place."], "notes_on_the_results": {"notes": ["Relaxed Tl₃TaS₄: space group I-43m, 8 atoms in the primitive cell, 28.22 Å³ per atom, 6.78 g/cm³", "Neighbours: Tl has 4 S at 3.13 Å [TlS₄, with angles of 73 and 130°]. Ta has 4 S at 2.28 Å [TaS₄ tetrahedron]. S has 1 Ta at 2.28 Å and 3 Tl at 3.13 Å. The shortest Tl–Tl distance is 3.84 Å and Tl–Ta 3.84 Å.", "Formation energy: −0.799 eV per atom, from hcp Tl (space group P6_3/mmc), bcc Ta (space group Im-3m) and orthorhombic S₈ (space group Fddd).", "Magnetism: no moments survive from a start with parallel spins.", "Band gap (r²SCAN+D3): 2.86 eV, indirect, from N to H. The least direct gap is 2.88 eV, at N. Spin–orbit coupling, which is left out, may narrow this gap. In our tests on 202 insulators with thallium, pooled over methods from PBE and r²SCAN to hybrids and G₀W₀, it took 0.15 eV off the gap in the median, and up to 1.0."]}, "run_times": {"this_calculation": ["r²SCAN+D3 single point (8 atoms, 4×4×4 k-mesh, spin-polarised): 16 s on 4 vCPUs (Intel Xeon).", "r²SCAN+D3 relaxation, 2 runs (8 atoms): 7 s (6×6×6 k-mesh, 3 steps) and 9 s (4×4×4 k-mesh, 6 steps) on 4 vCPUs (AMD EPYC).", "r²SCAN+D3 single point with band energies, 3 runs (8 atoms, 4×4×4 k-mesh): from 8 s (bands at 32 k-points) to 12 s (bands at 9 k-points) on 4 vCPUs, summing to 28 s.", "s-dftd3, D3 dispersion energies at several volumes (8 atoms): 1 s on 4 vCPUs (Intel Xeon).", "Together these used 4.1 vCPU-minutes."]}}